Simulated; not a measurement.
{"formula": "NiScAlO4", "space_group": "Imma", "property": "relaxed structure and formation energy", "method": {"name": "r²SCAN+U (U = 2.4 eV on Ni)", "program": "dft", "known_error": "On oxides and halides with a U in our tests, it missed measured formation enthalpies by 0.03 eV per atom and volumes by 1% on average. Its competing phases and elements may have used any of our builds. Put on one zero, their energies agreed within 0.13 meV per atom in nine of ten, but about one magnetic run in fifty ended in another state."}, "notes": ["A learned potential took the relaxation's first steps, and DFT finished it. No distortion of lower symmetry was looked for, except any that an order of spins or orbitals brings, so the crystal may be unstable against one.", "The hull is built from a list of measured and predicted phases of these elements, in the same method. Most of those were relaxed by a learned potential and then loosely by DFT, which in a few left the potential's cell as it was.", "The energies of the metals with a U, and of O₂, F₂ and Cl₂, each have a shift that is fitted to measured formation enthalpies.", "A label such as O1 counts that element's sites, in the structure's order.", "Our list of phases has no other structure of this formula, so none was compared.", "Its gap is called direct or indirect in the zone of the magnetic cell, which is twice as large as the crystal's primitive cell and folds its bands.", "In our tests on oxides of divalent Mn or Ni, the gap in r²SCAN with a U was mostly too narrow, by up to 1.8 eV.", "r²SCAN+U can choose the wrong magnetic order, or give one to a crystal that really has none."], "structure": {"cell": {"a": 5.846, "b": 6.02, "c": 8.288}, "sites": [["Ni", "4c", 0.25, 0.25, 0.25], ["Sc", "4a", 0, 0, 0], ["Al", "4e", 0, 0.25, 0.626], ["O", "8h", 0, 0.0015, 0.7474], ["O", "8i", 0.2487, 0.25, 0.999]], "relaxed_in": "r²SCAN+U (U = 2.4 eV on Ni)", "before_relaxation": {"source": "a calculated one from the Alexandria database", "space_group": "Imma", "cell": {"a": 5.895, "b": 6.064, "c": 8.364}, "sites": [["Ni", "4c", 0.25, 0.25, 0.25], ["Sc", "4a", 0, 0, 0], ["Al", "4e", 0, 0.25, 0.6264], ["O", "8h", 0, 0.0016, 0.748], ["O", "8i", 0.2486, 0.25, 0.9988]]}}, "values": {"formation_energy_eV_per_atom": -2.927, "energy_above_hull_meV_per_atom": 55, "band_gap_eV": 3.65, "gap_is_direct": true, "least_direct_gap_eV": 3.65, "density_g_per_cm3": 4.43, "volume_Å3_per_atom": 10.42, "magnetic_order": "antiferromagnetic", "kind_of_order_is_decided_in_this_method": true, "net_moment_μB_per_formula_unit": 0.0, "dimensions_of_bonding": 3, "is_polar": false, "nearest_neighbours_Å": {"Al–O": 1.8, "Ni–O": 2.08, "Sc–O": 2.09}, "neighbours": {"Ni": "6 O (2 at 2.08 and 4 at 2.10 Å) [NiO₆ octahedron]", "Sc": "6 O at 2.09 Å [ScO₆ octahedron]", "Al": "4 O at 1.80 Å [AlO₄ tetrahedron]", "O1": "1 Al at 1.80 Å, 1 Sc at 2.09 Å and 2 Ni at 2.10 Å", "O2": "1 Al at 1.80 Å, 1 Ni at 2.08 Å and 2 Sc at 2.09 Å"}, "shortest_distances_of_other_pairs_Å": {"Ni–Ni": 2.92, "Ni–Sc": 2.95, "Sc–Sc": 3.01, "Ni–Al": 3.44, "Sc–Al": 3.45, "Al–Al": 3.57}, "lowest_mixture_of_other_formulas": [{"formula": "NiAl2O4", "space_group": "P4_122", "share_of_atoms": 0.5, "formation_energy_eV_per_atom": -2.794, "structure_is_from": "OQMD"}, {"formula": "Sc2O3", "space_group": "Ia-3", "share_of_atoms": 0.357, "formation_energy_eV_per_atom": -3.946, "structure_is_from": "the Materials Project"}, {"formula": "NiO", "space_group": "Fm-3m", "share_of_atoms": 0.143, "formation_energy_eV_per_atom": -1.234, "structure_is_from": "the Materials Project"}], "energy_above_that_mixture_meV_per_atom": 55}, "notes_on_the_results": {"notes": ["Through its 6 O, Ni shares edges with 2 Ni and 4 Sc, and corners with 6 Al. Through its 6 O, Sc shares edges with 4 Ni and 2 Sc, and corners with 6 Al. Through its 4 O, Al shares corners with 6 Ni and 6 Sc.", "The formation energy is relative to Ni's fitted energy, hcp Sc (ferromagnetic in r²SCAN, unlike the real metal; the moments lower that metal by about 40 meV per Sc atom), fcc Al and O₂'s fitted energy.", "Occupations of the d shells' natural orbitals, out of 1 for each spin, with U = 2.4 eV on Ni: Ni, majority 1.00 × 3, 0.99 × 2 and minority 1.00, 0.99 × 2, 0.15 × 2."]}, "run_times": {"relaxation_and_ground_state": ["The learned potential PET-OMat, first guess at the structure, which DFT may not use (14 atoms): 10 s on 4 vCPUs (AMD EPYC).", "r²SCAN+U single point, 7 runs: from 6 s (14 atoms, 4×4×4 k-mesh, light settings) to 22 s (28 atoms, 36 k-points, spin-polarised, light settings) on 4 vCPUs (AMD EPYC), summing to 89 s.", "r²SCAN+U single point, 7 runs (spin-polarised): from 7 s (28 atoms, 32 k-points, light settings) to 18 s (28 atoms, 144 k-points) on 16 vCPUs (AMD EPYC), summing to 81 s.", "r²SCAN+U relaxation (14 atoms, 4×4×4 k-mesh, spin-polarised, 5 steps): 9 s on 16 vCPUs (AMD EPYC).", "r²SCAN+U single point with band energies, 2 runs (28 atoms, 144 k-points, spin-polarised): 17 s (bands at 8 k-points) and 27 s (bands at 72 k-points) on 16 vCPUs (AMD EPYC).", "Together these used 42 vCPU-minutes."]}}